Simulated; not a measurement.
{"formula": "LuCo5P3", "space_group": "Pnma", "property": "orbital make-up of the electronic states", "method": {"name": "r²SCAN, with Löwdin's projections of the states", "program": "our DFT code", "known_error": "In our tests on 61 crystals, our DFT code and VASP agreed within 0.05 eV on a centre and 1 point on a share nine times in ten, but another choice of orbitals often changes a share by 10 to 60% of itself, and typically moves a centre by 0.1 eV, or by 0.3 for an early metal's d and 0.7 for a metal's p."}, "notes": ["Our DFT code projects the states on free atoms' orbitals, made orthogonal by Löwdin's method, and our own script averages over energy, so counts and shares are approximate.", "A shell's centre is the mean energy of the middle 80% of its filled states, over all its element's atoms, and its marks are the means around their 10% and 90% points. Its count includes its share of the bonds, so a formally empty shell has one too.", "Energies are from the Fermi level, and states are counted down to −12 eV, or −17 for Lu 5d and P 3p. A shell may have gaps between its marks, so its centre is a mean and needn't be a level. Weight in a distant band can pull a mark far out, and the centre too.", "Densities of states are of both spins, and are converged to about 5%, except beside narrow peaks and in dips. Those at the Fermi level are averaged over about 0.1 eV, so beside a steep edge they take in its tail.", "The rest of the states lies in shells that aren't named, such as most elements' outer s, or in no orbital, as between the atoms. Most metals' empty p shells aren't projected on, so their neighbours' counts and shares take in part of that weight.", "The d shell of Lu is wide enough to take in part of the neighbours' states, so its weight in the filled states and at the Fermi level can be too high.", "r²SCAN puts Lu's filled 4f levels too high, so their centre is too shallow.", "These states are calculated without spin–orbit coupling, which would split Lu 4f.", "The remaining notes are on the crystal's structure and ground state.", "r²SCAN can give a metal moments that are too large, or that the real one lacks, and can choose the wrong order."], "caution": "The crystal's structure or ground state is in some doubt; see the notes after the results.", "values": {"filled_shells": {"Lu 5d": {"electrons_per_atom": 2.6, "centre_eV": null, "lower_mark_eV": null, "upper_mark_eV": -0.7}, "Lu 4f": {"electrons_per_atom": 14.0, "centre_eV": -4.58, "lower_mark_eV": -4.8, "upper_mark_eV": -4.5}, "Co 3d": {"electrons_per_atom": 7.9, "centre_eV": -2.22, "lower_mark_eV": -4.8, "upper_mark_eV": -0.8}, "P 3p": {"electrons_per_atom": 3.7, "centre_eV": -5.47, "lower_mark_eV": -7.3, "upper_mark_eV": -2.7}}, "states_at_the_fermi_level_per_eV_per_atom": 0.3, "mean_states_per_eV_per_atom_in_ranges_from_the_fermi_level": {"−1.5 to 0 eV": 1.1, "−0.3 to 0 eV": 0.45, "0 to 0.3 eV": 0.25, "0 to 1.5 eV": 0.51}, "shares_at_the_fermi_level_percent": {"Co 3d": 76, "P 3p": 11, "Lu 5d": 8, "the rest": 5}, "states_at_the_fermi_level_per_eV_per_atom_of_its_element": {"Lu 5d": 0.22, "Lu 4f": 0.003, "Co 3d": 0.41, "P 3p": 0.097}}, "structure": {"cell": {"a": 11.594, "b": 3.612, "c": 10.123}, "sites": [["Lu", "4c", 0.2021, 0.25, 0.0811], ["Co", "4c", 0.1757, 0.25, 0.7781], ["Co", "4c", 0.1987, 0.25, 0.3823], ["Co", "4c", 0.4326, 0.25, 0.9658], ["Co", "4c", 0.4867, 0.25, 0.5936], ["Co", "4c", 0.4906, 0.25, 0.2129], ["P", "4c", 0.1146, 0.25, 0.5799], ["P", "4c", 0.3671, 0.25, 0.768], ["P", "4c", 0.3913, 0.25, 0.3994]], "relaxed_in": "r²SCAN", "starting_structure": "a calculated one from the Materials Project"}, "ground_state": {"method": "r²SCAN", "program": "our DFT code", "energy_above_hull_meV_per_atom": 0, "magnetic_order": "ferrimagnetic", "kind_of_order_is_decided_in_this_method": false}, "notes_on_the_results": {"notes": ["Part of Lu 5d lies far down, among the s bands, which pull its lower mark down to −11.1 eV, and can pull its centre too, which comes out at −4.04 eV, so neither is given as a value.", "Within 1.5 eV of the Fermi level the density of states, per eV and atom and averaged over about 0.1 eV, is highest (1.67) at −1.25 eV. Within 1.5 eV of the Fermi level it is lowest (0.24) at +0.15 eV.", "The remaining notes are on the crystal's structure and ground state.", "The magnetic order is undecided, since the lowest states are too close to rank with confidence.", "In its magnetic order, a distortion shifts atoms by up to 0.03 Å, which is averaged out in the structure that is given."]}, "run_times": {"this_property": ["Our DFT code, r²SCAN single point with density of states (36 atoms, 120 k-points, 756-point k-mesh for the density of states, spin-polarised): 45 min on 16 vCPUs (Intel Xeon)."]}}